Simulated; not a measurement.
{"formula": "CaBr2·2H2O", "space_group": "C2/m", "property": "electric field gradients and quadrupole couplings", "method": {"name": "r²SCAN+rVV10", "program": "dft", "known_error": "In our tests on 74 crystals, 83 quadrupole couplings of various elements lay typically 10% from the measured ones, and within 25% four times in five, though small ones can be far off."}, "notes": ["The gradients are for atoms at rest. Vzz is the tensor's principal value of largest size. A coupling is the size of eQVzz/h, for the isotope's tabulated quadrupole moment Q (Stone, IAEA, INDC(NDS)-0833, 2021).", "Our tests had no ²H. Where water or a CH₃, NH₃ or NH₄ group turns, a measured coupling is an average, and can be far smaller.", "The remaining notes are on the crystal's structure and ground state.", "The gap in r²SCAN+rVV10 is typically 20 to 30% too narrow, by our tests."], "structure": {"cell": {"a": 7.867, "b": 9.093, "c": 4.161, "beta": 97.57}, "sites": [["Ca", "2a", 0, 0, 0], ["O", "4g", 0, 0.2535, 0], ["H", "8j", 0.0718, 0.3181, 0.1469], ["Br", "4i", 0.2573, 0, 0.5556]], "relaxed_in": "r²SCAN+rVV10", "starting_structure": "a calculated one, made by putting other elements into a structure from the Materials Project or the Crystallography Open Database and relaxing it with the learned potential PET-OMat"}, "values": {"sites": {"Ca": {"Vzz_1e21_V_per_m2": -3.88, "asymmetry": 0.11, "isotope": "43Ca", "quadrupole_coupling_size_MHz": 3.83, "highest_NQR_line_MHz": 0.82}, "O": {"Vzz_1e21_V_per_m2": -15.0, "asymmetry": 0.74, "isotope": "17O", "quadrupole_coupling_size_MHz": 9.31, "highest_NQR_line_MHz": 2.57}, "H": {"Vzz_1e21_V_per_m2": 3.86, "asymmetry": 0.13, "isotope": "2H", "quadrupole_coupling_size_MHz": 0.267, "highest_NQR_line_MHz": 0.209}, "Br": {"Vzz_1e21_V_per_m2": 4.86, "asymmetry": 0.49, "Vzz_axis": "at 44° to the line to its nearest atom, an H", "isotope": "79Br", "quadrupole_coupling_size_MHz": 36.3, "highest_NQR_line_MHz": 18.8}}}, "ground_state": {"method": "r²SCAN+rVV10", "program": "dft", "energy_above_hull_meV_per_atom": 11, "magnetic_order": "none"}, "notes_on_the_results": {"notes": ["By Löwdin's projections, Br's p orbital along the axis of Vzz holds 1.82 electrons, and the two across it 1.87 each on average. These counts move charge from anions to cations, so they compare only between sites with like neighbours, and to about 0.03 electron. In our tests an imbalance of under 0.2 electron followed the gradient poorly."]}, "run_times": {"this_property": ["r²SCAN+rVV10 single point with electric field gradients (9 atoms, 256 k-points): 19 s on 4 vCPUs (Intel Xeon).", "r²SCAN+rVV10 single point (9 atoms, 256 k-points): 29 s on 4 vCPUs (Intel Xeon).", "Together these used 3.2 vCPU-minutes."]}}